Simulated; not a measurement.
{"formula": "ZrTi3Zn8", "space_group": "P3m1", "property": "Bader charges", "method": {"name": "r²SCAN, with Bader's analysis of the density", "program": "our DFT code", "known_error": "In our tests on over 100 crystals, our DFT code's and VASP's mean charges of an element differed by 0.01 e in the median, and by about 0.3 e at most, in perchlorates, where our DFT code's match a calculation with all the electrons."}, "notes": ["Sites are numbered by element in the order of the structure's list, and are given only where an element's atoms differ by 0.05 e or more.", "A Bader charge is not an oxidation state: in a salt it's usually smaller, and in an alloy it also counts how the atoms share the space.", "Our own script averages the atoms' charges, and gives any maximum of the density on a bond between two like atoms of a non-metal or metalloid to those atoms.", "Electrons between the atoms, as in an electride, count as an atom's unless the density has a maximum there.", "The remaining notes are on the crystal's structure and ground state.", "r²SCAN can give a metal moments that are too large, or that the real one lacks, and can choose the wrong order."], "structure": {"cell": {"a": 5.074, "c": 8.198}, "sites": [["Zr", "1a", 0, 0, 0], ["Ti", "1a", 0, 0, 0.3723], ["Ti", "1b", "1/3", "2/3", 0.5008], ["Ti", "1b", "1/3", "2/3", 0.8642], ["Zn", "1c", "2/3", "1/3", 0.4364], ["Zn", "1c", "2/3", "1/3", 0.9349], ["Zn", "3d", 0.4954, 0.5046, 0.1887], ["Zn", "3d", 0.8377, 0.1623, 0.6821]], "relaxed_in": "r²SCAN", "starting_structure": "a calculated one from the Alexandria database"}, "values": {"mean_charges_e": {"Zr": 1.23, "Ti": 1.07, "Zn": -0.56}, "charges_of_unlike_sites_e": {"Ti1": 1.09, "Ti2": 1.09, "Ti3": 1.03, "Zn1": -0.53, "Zn2": -0.59, "Zn3": -0.55, "Zn4": -0.56}, "mean_basin_volumes_Å3": {"Zr": 16.0, "Ti": 13.1, "Zn": 15.9}}, "ground_state": {"method": "r²SCAN", "program": "our DFT code", "energy_above_hull_meV_per_atom": 4, "magnetic_order": "ferromagnetic"}, "run_times": {"this_property": ["Our DFT code, r²SCAN single point with Bader charges (12 atoms, 576 k-points, spin-polarised): 37 s on 16 vCPUs (AMD EPYC)."]}}